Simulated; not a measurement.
{"formula": "Rb2TiSi3O9", "space_group": "P6_3/m", "property": "effective masses", "method": {"name": "r²SCAN without spin–orbit coupling or phonons, as the bare bands' conductivity masses, averaged over each edge's carriers at 300 K", "program": "The DFT code and BoltzTraP2 26.3.1"}, "notes": ["A carrier's mass is the harmonic mean over directions.", "The distance to the next band is the least at one k-point, among the states within 0.1 eV of the edge.", "Values are capped at 50 mₑ. A heavier mass is only rough, and the interpolation's noise can make it far too light.", "The remaining notes are on the crystal's structure and ground state.", "In a wide-gap oxide of Ti, V, Nb, Ta, Mo or W, the gap in r²SCAN is typically 0 to 15% below the measured edge of absorption, by our tests."], "caution": "Some of these results are doubtful; see the notes after them.", "values": {"electron_mass_mₑ": 5.1, "electron_masses_by_direction_mₑ": {"in the ab plane": "over 50", "along c": 1.8}, "electron_density_of_states_mass_mₑ": 15, "effective_density_of_conduction_states_at_300_K_per_cm3": 1.4e+21, "conduction_bottom_at": "M", "distance_to_the_next_conduction_band_eV": 0.0, "hole_mass_mₑ": 4.4, "hole_masses_by_direction_mₑ": {"in the ab plane": 6.7, "along c": 2.6}, "hole_density_of_states_mass_mₑ": 9.1, "effective_density_of_valence_states_at_300_K_per_cm3": 6.9e+20, "valence_top_at": "M", "distance_to_the_next_valence_band_eV": 0.0}, "structure": {"cell": {"a": 6.905, "c": 9.99}, "sites": [["Rb", "4f", "1/3", "2/3", 0.0586], ["Ti", "2b", 0, 0, 0], ["Si", "6h", 0.3783, 0.1371, 0.25], ["O", "6h", 0.4962, 0.4117, 0.25], ["O", "12i", 0.0344, 0.788, 0.613]], "relaxed_in": "r²SCAN", "starting_structure": "a measured one from the Crystallography Open Database"}, "ground_state": {"method": "r²SCAN", "program": "dft", "energy_above_hull_meV_per_atom": 0, "magnetic_order": "none"}, "notes_on_the_results": {"notes": ["Electrons, whose edge lies at M: 58 mₑ in the ab plane and 1.81 along c, with a harmonic mean of 5.10. Their density-of-states mass, with all bands and valleys, is 14.9 mₑ. At the edge's own wavevector, the next band lies 0.04 eV higher. Among the states within 0.1 eV of the edge, that vertical distance falls to zero."], "on_the_method": {"known_error": "We have no test on bands as narrow as its electrons' and holes', whose masses depend strongly on the functional, and whose real carriers often hop as small polarons."}}, "run_times": {"this_property": ["r²SCAN single point with band energies, 5 runs (30 atoms, 48 k-points): from 10 s (bands at 24 k-points) to 39 s (bands at 320 k-points) on 16 vCPUs (AMD EPYC), summing to 2.2 min.", "BoltzTraP2, band interpolation and Boltzmann transport (30 atoms, 12 bands, 326 irreducible k-points): 6 s on 4 vCPUs (Intel Xeon).", "Together these used 36 vCPU-minutes."]}}